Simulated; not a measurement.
{"material": "amorphous SiO₂/largely crystalline HfO₂ with an oxide layer of 75% Y and 25% Sc", "family": "dipole layers between amorphous silica and largely crystalline hafnia", "design": {"dopant": "Y", "codopant": "Sc", "share": 25}, "added_cations_1e14_per_cm2": {"Sc": 1.81, "Y": 5.44}, "method": "Learned potentials made this structure. NEP89 quenched the two films, and PET-MAD relaxed them, and then, with every mass set to 25 u, melted the middle of the stack at 5000 K, held it at 3200 K for 4.5 ps, cooled it to 1400 K in 9 ps and then to 100 K, and relaxed it. r²SCAN at 500 eV (PAW, Γ point, dipole correction) then relaxed it for up to 12 steps, towards 0.12 eV/Å. Atoms tagged 0 stayed where the potentials put them, and those tagged 2 moved as one body. The undoped stacks' and crystalline oxides' values were calculated beforehand in the DFT code, with the same PAW files. A threshold shift is the vacuum step of a blank, which is the same stack with a layer of HfO₂, less this stack's.", "check_against_measurements": "This method missed its check: for six elements, differences between mean shifts were 0.32 V off, where 0.25 was allowed and predicting no change gives 0.44. That supports a large change's direction, and not its size. The other quantities are unchecked. Measured with Sc alone, in other stacks: −0.05 V for a whole film of its oxide, with fixed charge taken out (Adachi et al., ECS Transactions 11(4), 157, 2007). Measured with Y alone, in other stacks: −0.14 V for 0.1 nm of its oxide, and −0.22 V for 0.7 nm (Zheng et al., IEEE Transactions on Electron Devices, 2022).", "limits": "There is no silicon channel, gate metal or fixed charge, and the layer was put at the interface by hand. The potentials have no explicit long-range electrostatics. PET-MAD's energies favour large dipoles more than r²SCAN's do, so it probably exaggerates differences between layers. The slab's free faces can set its gap. The melt's height is fixed by an assumed volume for each oxide, which the added thickness mostly repeats.", "note": "This is one small glass. Its step scatters from glass to glass by 0.6 to 1.2 V, depending on the layer, so only the mean of many is a prediction. A state's shares are as the DFT code divides it among the atoms, and another division would give other shares.", "zero_of_the_shifts": "The blank only adds HfO₂ to HfO₂, which should shift nothing, yet its vacuum step lies 0.26 ± 0.05 V from that of the stack with no layer, for an unknown cause. So the zero of these shifts is unsure by about that much, and those from the blank were mostly more negative than the measured ones.", "threshold_shift_of_all_cells_V": {"mean": -0.371, "standard_error": 0.071, "cells": 128, "mean_from_the_stack_with_no_layer": -0.106}, "r2SCAN": {"vacuum_step_hafnia_less_silica_eV": -0.35, "slab_gap_eV": 4.393, "highest_filled_state_shares": {"O": 0.95, "Si": 0.0, "Hf": 0.05, "Sc": 0.0, "Y": 0.0}, "lowest_empty_state_shares": {"O": 0.48, "Si": 0.01, "Hf": 0.46, "Sc": 0.0, "Y": 0.04}, "threshold_shift_V": -1.199, "largest_force_left_eV_per_angstrom": 0.061, "dopants": {"Sc": {"effective_coordination_number": 4.55, "oxygen_bond_angstrom": 2.049, "share_of_its_oxygens_on_Si": 0.4, "share_of_its_oxygens_on_Hf": 0.5}, "Y": {"effective_coordination_number": 5.43, "oxygen_bond_angstrom": 2.265, "share_of_its_oxygens_on_Si": 0.32, "share_of_its_oxygens_on_Hf": 0.64}}, "Si_O_Si_bridges": 44, "oxygens_on_one_Si": 8, "O_O_bonds": 0}, "structure_from_the_learned_potentials": {"cell_angstrom": [10.5, 10.5, 29.0], "elements": "O O Si O O O O O O O Si O O O Si Si O O Si Si O O Si Si O O Si O Si Si O Si Si Si Si Si O Si Si O Si O Si O O O O O Si O O O O O O Si O O O O O O O Si O O Si O O O O O Hf O O Hf O O O O O Hf Hf Hf O Hf O O O O Hf O O O Hf O O Hf Hf O O O O O O O Hf O O O Hf Hf Hf O O O O O O O O Hf O O O Hf Hf Hf O Hf O Hf O O Hf O O O O Hf Hf Hf O O O Sc O Y O Y O Y O O O O O O Y O O Y Y Sc", "tags": "01011101001011010000100101111100011100000000010100001111011111011111100021121221221111222221221111221121121221112112212122112112122221121122122111111111111111111111", "positions_angstrom": [[8.918, 8.432, 8.299], [3.139, 10.121, 12.622], [9.775, 1.052, 7.065], [7.345, 9.598, 9.98], [9.81, 9.158, 10.804], [6.612, 2.956, 13.091], [4.837, 8.443, 7.897], [9.438, 5.624, 12.916], [6.283, 1.078, 8.513], [0.777, 1.049, 6.478], [8.448, 6.725, 12.308], [5.702, 6.305, 5.468], [0.54, 0.901, 11.264], [4.993, 6.495, 9.866], [7.134, 6.383, 6.341], [2.216, 9.321, 13.76], [3.78, 4.45, 5.214], [2.109, 9.531, 5.353], [1.842, 8.138, 6.194], [5.511, 2.351, 7.867], [8.922, 8.163, 13.042], [2.535, 3.349, 7.167], [4.111, 5.93, 5.864], [7.701, 2.8, 11.931], [6.579, 3.515, 7.644], [1.039, 8.654, 12.803], [0.421, 1.629, 9.811], [4.536, 8.228, 11.693], [10.063, 9.135, 12.411], [8.592, 8.545, 9.888], [4.159, 5.885, 7.488], [8.142, 3.76, 7.366], [2.794, 3.078, 8.736], [10.39, 1.415, 12.662], [1.626, 5.227, 10.844], [9.429, 4.333, 10.222], [8.94, 2.442, 6.766], [2.239, 0.499, 6.051], [9.228, 8.556, 6.708], [8.087, 7.658, 5.939], [5.133, 6.892, 8.331], [8.111, 5.044, 6.341], [3.501, 2.99, 5.903], [4.367, 2.756, 8.936], [4.866, 2.257, 6.393], [10.368, 3.032, 10.366], [2.849, 6.98, 5.545], [2.543, 6.596, 10.929], [3.508, 9.333, 8.226], [3.264, 0.193, 7.332], [6.653, 6.576, 7.883], [2.259, 8.384, 7.763], [8.299, 7.13, 10.7], [0.062, 5.505, 10.343], [1.582, 4.702, 12.382], [4.033, 9.723, 11.303], [0.204, 7.961, 6.251], [2.366, 4.3, 9.719], [7.43, 1.652, 10.822], [4.463, 5.693, 12.421], [5.245, 0.263, 10.993], [1.613, 10.183, 15.008], [8.663, 4.085, 8.877], [6.556, 0.512, 10.054], [3.323, 9.622, 9.818], [8.124, 4.218, 11.227], [4.166, 6.716, 11.222], [1.889, 1.809, 9.195], [2.859, 8.062, 14.566], [9.102, 10.183, 6.456], [2.8, 1.732, 5.12], [9.939, 0.973, 8.685], [10.397, 8.004, 23.453], [5.198, 10.147, 20.205], [6.828, 2.995, 18.524], [6.897, 2.756, 23.455], [1.661, 5.401, 20.273], [1.65, 4.049, 23.827], [3.397, 1.281, 22.066], [6.686, 7.067, 19.227], [10.395, 9.255, 21.869], [3.397, 2.755, 23.453], [4.641, 3.724, 16.73], [10.486, 9.599, 19.611], [1.646, 2.301, 16.726], [9.241, 6.994, 17.521], [8.647, 1.61, 23.88], [3.397, 6.532, 22.068], [6.898, 6.531, 22.067], [8.645, 9.299, 23.827], [8.647, 5.419, 22.355], [8.63, 10.416, 20.199], [10.398, 6.533, 22.064], [1.646, 1.608, 23.878], [2.03, 1.457, 18.514], [6.62, 3.77, 15.725], [3.938, 2.569, 18.677], [10.463, 4.325, 19.74], [3.397, 8.005, 23.455], [5.146, 1.609, 23.879], [1.746, 0.133, 20.232], [1.535, 8.364, 19.092], [10.396, 1.282, 22.067], [3.358, 10.464, 18.139], [8.231, 1.438, 16.075], [5.148, 6.859, 23.879], [5.741, 7.29, 17.328], [6.896, 9.254, 21.871], [10.396, 4.006, 21.873], [0.114, 7.841, 16.45], [7.183, 8.967, 19.747], [8.218, 3.303, 16.978], [6.898, 8.004, 23.454], [0.472, 0.123, 17.872], [8.108, 5.238, 17.646], [5.143, 4.05, 23.828], [8.643, 4.051, 23.829], [3.982, 7.932, 18.116], [6.897, 1.282, 22.068], [1.589, 2.948, 19.764], [8.649, 6.858, 23.88], [5.147, 0.168, 22.354], [6.433, 9.474, 18.015], [8.671, 5.147, 20.247], [3.397, 4.005, 21.869], [3.239, 4.286, 19.66], [6.828, 4.93, 19.348], [1.646, 0.169, 22.352], [5.011, 5.092, 20.262], [5.147, 5.419, 22.355], [5.146, 9.299, 23.828], [8.645, 0.17, 22.354], [6.896, 4.004, 21.871], [9.939, 3.104, 18.2], [3.344, 9.13, 19.661], [1.645, 9.299, 23.825], [9.771, 0.019, 13.248], [9.106, 8.173, 19.125], [3.397, 9.253, 21.87], [10.397, 2.755, 23.455], [0.98, 4.25, 16.801], [1.646, 5.419, 22.355], [1.646, 6.859, 23.88], [9.83, 3.548, 15.616], [7.004, 6.627, 12.995], [0.028, 4.191, 13.743], [9.128, 2.454, 12.677], [5.976, 5.0, 14.004], [5.102, 1.763, 16.33], [1.988, 8.672, 16.784], [0.208, 5.578, 18.097], [6.99, 8.35, 14.497], [0.786, 2.131, 13.764], [4.057, 4.45, 14.993], [2.843, 4.631, 17.627], [7.688, 7.703, 16.469], [5.462, 5.304, 17.712], [5.444, 6.97, 15.346], [0.019, 1.146, 15.759], [6.385, 10.307, 14.249], [1.194, 5.184, 15.075], [2.836, 5.937, 13.944], [5.529, 0.986, 18.322], [6.541, 1.572, 14.898]]}, "structure_after_r2SCAN": {"cell_angstrom": [10.5, 10.5, 29.0], "elements": "O O Si O O O O O O O Si O O O Si Si O O Si Si O O Si Si O O Si O Si Si O Si Si Si Si Si O Si Si O Si O Si O O O O O Si O O O O O O Si O O O O O O O Si O O Si O O O O O Hf O O Hf O O O O O Hf Hf Hf O Hf O O O O Hf O O O Hf O O Hf Hf O O O O O O O Hf O O O Hf Hf Hf O O O O O O O O Hf O O O Hf Hf Hf O Hf O Hf O O Hf O O O O Hf Hf Hf O O O Sc O Y O Y O Y O O O O O O Y O O Y Y Sc", "tags": "01011101001011010000100101111100011100000000010100001111011111011111100021121221221111222221221111221121121221112112212122112112122221121122122111111111111111111111", "positions_angstrom": [[8.918, 8.432, 8.299], [3.117, 10.189, 12.544], [9.775, 1.052, 7.065], [7.298, 9.558, 9.952], [9.766, 9.193, 10.778], [6.561, 2.901, 12.906], [4.837, 8.443, 7.897], [9.481, 5.642, 12.81], [6.283, 1.078, 8.513], [0.777, 1.049, 6.478], [8.462, 6.723, 12.243], [5.702, 6.305, 5.468], [0.531, 0.879, 11.218], [5.044, 6.52, 9.866], [7.134, 6.383, 6.341], [2.196, 9.375, 13.657], [3.78, 4.45, 5.214], [2.109, 9.531, 5.353], [1.842, 8.138, 6.194], [5.511, 2.351, 7.867], [8.885, 8.171, 12.983], [2.535, 3.349, 7.167], [4.111, 5.93, 5.864], [7.728, 2.775, 11.832], [6.579, 3.515, 7.644], [1.027, 8.682, 12.714], [0.425, 1.636, 9.795], [4.544, 8.272, 11.681], [10.034, 9.152, 12.381], [8.574, 8.546, 9.872], [4.159, 5.885, 7.488], [8.142, 3.76, 7.366], [2.794, 3.078, 8.736], [10.393, 1.421, 12.605], [1.659, 5.303, 10.768], [9.464, 4.358, 10.197], [8.94, 2.442, 6.766], [2.239, 0.499, 6.051], [9.228, 8.556, 6.708], [8.087, 7.658, 5.939], [5.133, 6.892, 8.331], [8.111, 5.044, 6.341], [3.501, 2.99, 5.903], [4.367, 2.756, 8.936], [4.866, 2.257, 6.393], [10.399, 3.052, 10.354], [2.849, 6.98, 5.545], [2.556, 6.685, 10.763], [3.508, 9.333, 8.226], [3.264, 0.193, 7.332], [6.653, 6.576, 7.883], [2.259, 8.384, 7.763], [8.318, 7.112, 10.635], [0.092, 5.535, 10.248], [1.648, 4.812, 12.303], [4.044, 9.769, 11.274], [0.204, 7.961, 6.251], [2.38, 4.325, 9.675], [7.513, 1.618, 10.727], [4.418, 5.723, 12.337], [5.256, 0.304, 10.968], [1.58, 10.232, 14.882], [8.663, 4.085, 8.877], [6.568, 0.499, 10.032], [3.33, 9.639, 9.802], [8.148, 4.217, 11.189], [4.148, 6.775, 11.17], [1.895, 1.81, 9.182], [2.874, 8.148, 14.467], [9.102, 10.183, 6.456], [2.8, 1.732, 5.12], [9.939, 0.973, 8.685], [10.409, 7.945, 23.214], [5.221, 10.08, 19.961], [6.802, 2.96, 18.291], [6.909, 2.697, 23.216], [1.673, 5.355, 20.032], [1.662, 3.99, 23.588], [3.409, 1.222, 21.826], [6.683, 7.026, 18.998], [10.408, 9.196, 21.63], [3.409, 2.696, 23.214], [4.673, 3.644, 16.554], [10.483, 9.544, 19.391], [1.663, 2.275, 16.545], [9.224, 6.967, 17.232], [8.659, 1.551, 23.64], [3.409, 6.473, 21.828], [6.91, 6.472, 21.828], [8.658, 9.24, 23.588], [8.66, 5.36, 22.115], [8.628, 10.361, 19.958], [10.41, 6.474, 21.824], [1.658, 1.549, 23.638], [2.052, 1.415, 18.31], [6.635, 3.705, 15.513], [3.951, 2.516, 18.464], [10.462, 4.287, 19.52], [3.409, 7.946, 23.215], [5.159, 1.55, 23.64], [1.756, 0.086, 20.001], [1.533, 8.314, 18.898], [10.409, 1.223, 21.828], [3.374, 10.414, 17.923], [8.23, 1.405, 15.893], [5.16, 6.8, 23.64], [5.704, 7.236, 17.109], [6.908, 9.195, 21.632], [10.408, 3.947, 21.634], [0.119, 7.811, 16.203], [7.172, 8.92, 19.502], [8.225, 3.274, 16.783], [6.91, 7.945, 23.215], [0.494, 0.071, 17.655], [8.106, 5.199, 17.43], [5.155, 3.99, 23.589], [8.656, 3.992, 23.59], [3.952, 7.885, 17.89], [6.909, 1.223, 21.828], [1.598, 2.912, 19.539], [8.662, 6.799, 23.64], [5.159, 0.109, 22.115], [6.42, 9.401, 17.754], [8.679, 5.106, 20.02], [3.409, 3.946, 21.63], [3.248, 4.238, 19.448], [6.837, 4.895, 19.13], [1.658, 0.11, 22.113], [5.017, 5.061, 20.026], [5.159, 5.36, 22.116], [5.158, 9.24, 23.588], [8.658, 0.111, 22.115], [6.909, 3.945, 21.632], [9.942, 3.048, 18.0], [3.348, 9.078, 19.443], [1.657, 9.24, 23.586], [9.771, 0.037, 13.224], [9.095, 8.163, 18.812], [3.409, 9.194, 21.631], [10.409, 2.696, 23.216], [1.008, 4.219, 16.637], [1.658, 5.36, 22.116], [1.658, 6.8, 23.64], [9.842, 3.56, 15.441], [7.0, 6.57, 12.866], [0.111, 4.221, 13.619], [9.111, 2.428, 12.63], [5.972, 4.899, 13.801], [5.119, 1.684, 16.116], [1.961, 8.71, 16.622], [0.185, 5.55, 17.879], [6.807, 8.323, 14.273], [0.827, 2.175, 13.635], [4.086, 4.337, 14.813], [2.877, 4.596, 17.418], [7.622, 7.609, 16.177], [5.476, 5.258, 17.482], [5.274, 6.916, 15.133], [-0.01, 1.141, 15.632], [6.39, 10.31, 13.948], [1.24, 5.203, 14.955], [2.951, 5.998, 13.98], [5.547, 0.923, 18.099], [6.554, 1.536, 14.694]]}, "run_times": ["melt and quench of 2 cells with the learned potential PET-MAD, 64 runs (164 atoms): 2,374 to 6,176 s each on 4 vCPUs (AMD EPYC, Intel Xeon).", "r²SCAN relaxation, 128 runs (164 atoms): 116 to 1,543 s each on 16 vCPUs (AMD EPYC, Intel Xeon).", "HSE06 single point, 4 runs (164 atoms): 417 to 856 s each on 16 vCPUs (AMD EPYC, Intel Xeon)."]}